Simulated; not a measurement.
{"formula": "C2H11N9O8", "space_group": "Cc", "property": "refractive index and optical absorption", "method": {"name": "r²SCAN+rVV10 by independent particles, moved to HSE06's gap, without excitons, local fields, phonons or spin–orbit coupling", "program": "dft", "known_error": "In our tests on three crystals of molecules or rare-gas atoms the refractive index was 6 to 9% too high, partly because their relaxed cells are denser than the measured ones."}, "notes": ["Local fields, which are strong in a molecule or a molecular ion, would lower the index most along its bonds, and can halve the birefringence, though they hardly changed a carbonate's.", "The nitrate ion also absorbs light near 4.1 eV, by an excitation within the ion, which a band gap leaves out (in water at 303 nm: Holliman et al., 2017, Sci. Rep. 7, 11105).", "The onsets rest on HSE06's gap, which is too narrow in such crystals, and leave out excitons, which lower a real edge and so take back much of that error, or reverse it. In our two tests, that gap lay 0.3 and 0.4 eV above the measured edge of absorption.", "The remaining notes are on the crystal's structure and ground state.", "In a crystal of molecules, the gap in r²SCAN+rVV10 was typically 35 to 45% narrower than by G₀W₀ in our tests."], "structure": {"cell": {"a": 12.892, "b": 6.548, "c": 13.777, "beta": 116.66}, "sites": [["C", "4a", 0, 0.0956, 0], ["C", "4a", 0.2308, 0.2102, 0.5605], ["H", "4a", 0.0086, 0.0034, 0.1456], ["H", "4a", 0.0181, 0.2021, 0.871], ["H", "4a", 0.0857, 0.3558, 0.5394], ["H", "4a", 0.1331, 0.2609, 0.9974], ["H", "4a", 0.0996, 0.3169, 0.4193], ["H", "4a", 0.126, 0.1468, 0.1526], ["H", "4a", 0.2296, 0.2597, 0.7061], ["H", "4a", 0.3529, 0.1329, 0.7116], ["H", "4a", 0.358, 0.4275, 0.9757], ["H", "4a", 0.3807, 0.0609, 0.5686], ["H", "4a", 0.3538, 0.4573, 0.3593], ["O", "4a", 0.0053, 0.4631, 0.2762], ["O", "4a", 0.0164, 0.4506, 0.6291], ["O", "4a", 0.155, 0.3691, 0.7871], ["O", "4a", 0.1677, 0.1232, 0.344], ["O", "4a", 0.2708, 0.3131, 0.2163], ["O", "4a", 0.2938, 0.3183, 0.0695], ["O", "4a", 0.3348, 0.0267, 0.895], ["O", "4a", 0.4355, 0.4063, 0.2242], ["N", "4a", 0.0504, 0.0733, 0.1072], ["N", "4a", 0.0516, 0.2053, 0.953], ["N", "4a", 0.0601, 0.4523, 0.7316], ["N", "4a", 0.1302, 0.2968, 0.5006], ["N", "4a", 0.2638, 0.0705, 0.4116], ["N", "4a", 0.2748, 0.2017, 0.6673], ["N", "4a", 0.2998, 0.1246, 0.5186], ["N", "4a", 0.3334, 0.3452, 0.1701], ["N", "4a", 0.398, 0.4929, 0.4392]], "relaxed_in": "r²SCAN+rVV10", "starting_structure": "a measured one from the Crystallography Open Database"}, "values": {"refractive_index_at_long_wavelengths": 1.66, "electronic_permittivity": 2.77, "refractive_index_at_589_nm": 1.69, "refractive_index_at_589_nm_by_polarisation": {"along b": 1.53, "at 6° from a": 1.74, "nearly perpendicular to the ab plane": 1.79}, "birefringence_at_long_wavelengths": 0.247, "birefringence_at_589_nm": 0.265, "abbe_number": 36, "onset_of_direct_absorption_at_1_per_μm_eV": 4.71, "onset_above_band_gap_eV": 0.03, "onset_of_direct_absorption_at_10_per_μm_eV": 5.02, "direct_absorption_at_589_nm_per_μm": 0, "efficiency_of_an_ideal_solar_cell_0.5_μm_thick_by_direct_absorption_percent": 0.0}, "ground_state": {"method": "r²SCAN+rVV10", "program": "dft", "energy_above_hull_meV_per_atom": 390, "magnetic_order": "none"}, "notes_on_the_results": {"notes": ["Every transition is moved up by 1.29 eV, which makes the least direct gap 4.71 eV, as in HSE06. The band gap in HSE06 is 4.68 eV, and without phonons nothing is absorbed between the two.", "The transition across r²SCAN+rVV10's least direct gap, at Γ, is weak: its Kane energy 2|p|²/m is 0.01 eV, as a mean over polarisations. Several states lie at each end, and the Kane energy is summed over those at one end. The first transition at that point whose mean Kane energy is 1 eV or more lies 1.97 eV higher.", "The polarisations' onsets lie close together: their spread, from where one reaches 1 per μm to where all do, is 0.02 eV.", "Up to 12 eV, the mean ε₂, smoothed by 0.1 eV, has 7 peaks, of which the lowest in energy and the most prominent are 0.43 at 5.0 eV, 2.0 at 6.2 eV, 4.8 at 6.9 eV and 3.9 at 7.9 eV."]}, "run_times": {"this_property": ["HSE06 single point with band energies (60 atoms, 15 k-points, bands at 5 k-points): 26 s on 16 vCPUs (AMD EPYC).", "r²SCAN+rVV10 single point with independent-particle optics (60 atoms, 50 k-points, 246 bands, k·p interpolation between the k-points): 32 s on 16 vCPUs (AMD EPYC).", "r²SCAN+rVV10 single point with independent-particle optics (60 atoms, 50 k-points, 1 k-point for the optics, 81 empty bands): 73 s on 16 vCPUs (Intel Xeon).", "Together these used 35 vCPU-minutes."]}}